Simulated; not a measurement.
{"formula": "MoPd8Pt2", "space_group": "P-1", "property": "relaxed structure and formation energy", "method": {"name": "r²SCAN", "program": "dft", "known_error": "On alloys and other crystals with few anions or none in our tests, it missed measured formation enthalpies by 0.05 eV per atom and volumes by 1.5% on average. Its competing phases and elements may have used any of our builds. Put on one zero, their energies agreed within 0.13 meV per atom in nine of ten, but about one magnetic run in fifty ended in another state."}, "notes": ["A learned potential took the relaxation's first steps, and DFT finished it. No distortion of lower symmetry was looked for, except any that an order of spins or orbitals brings, so the crystal may be unstable against one.", "The values with spin–orbit coupling rest on a further run, with no atom moved. All the others leave it out.", "The hull is built from a list of measured and predicted phases of these elements, in the same method. Most of those were relaxed by a learned potential and then loosely by DFT, which in a few left the potential's cell as it was.", "In our tests the cohesive energies of 22 transition metals missed by 0.4 eV per atom on average, and a compound carries its elements' errors in proportion.", "The states at the Fermi level are averaged over about 0.1 eV.", "A label such as Pd1 counts that element's sites, in the structure's order.", "The formation energy is relative to bcc Mo, fcc Pd (ferromagnetic in r²SCAN, unlike the real metal; the moments lower that metal by about 10 meV per Pd atom) and fcc Pt.", "Our list of phases has no other structure of this formula, so none was compared."], "structure": {"cell": {"a": 4.773, "b": 4.801, "c": 7.322, "alpha": 89.51, "beta": 83.7, "gamma": 80.02}, "sites": [["Mo", "1a", 0, 0, 0], ["Pd", "2i", 0.0865, 0.8152, 0.6416], ["Pd", "2i", 0.2675, 0.4524, 0.9106], ["Pd", "2i", 0.3643, 0.2732, 0.5454], ["Pd", "2i", 0.4585, 0.0943, 0.1778], ["Pt", "2i", 0.1793, 0.6496, 0.2668]], "relaxed_in": "r²SCAN", "before_relaxation": {"source": "a calculated one from the Alexandria database", "space_group": "P-1", "cell": {"a": 4.819, "b": 4.842, "c": 7.39, "alpha": 89.62, "beta": 83.74, "gamma": 80.04}, "sites": [["Mo", "1a", 0, 0, 0], ["Pd", "2i", 0.0864, 0.8158, 0.6415], ["Pd", "2i", 0.2673, 0.4529, 0.9105], ["Pd", "2i", 0.3643, 0.2733, 0.5455], ["Pd", "2i", 0.4579, 0.0941, 0.1779], ["Pt", "2i", 0.1796, 0.6491, 0.2668]]}}, "values": {"formation_energy_eV_per_atom": -0.09, "energy_above_hull_meV_per_atom": 25, "cohesive_energy_eV_per_atom": 4.62, "band_gap_eV": 0.0, "states_at_fermi_level_per_eV_per_atom": 0.83, "unenhanced_sommerfeld_coefficient_mJ_per_K2_per_mol_of_atoms": 1.95, "density_g_per_cm3": 13.52, "volume_Å3_per_atom": 14.93, "magnetic_order": "none", "formation_energy_with_spin_orbit_eV_per_atom": -0.089, "band_gap_with_spin_orbit_eV": 0.0, "states_at_fermi_level_with_spin_orbit_per_eV_per_atom": 0.82, "dimensions_of_bonding": 3, "is_polar": false, "nearest_neighbours_Å": {"Mo–Pt": 2.68, "Pd–Pd": 2.7, "Pd–Pt": 2.72}, "neighbours": {"Mo": "2 Pt at 2.68 Å and 10 Pd (2 at 2.73, 4 at 2.74 and 4 at 2.77 Å) [cuboctahedron]", "Pd1": "3 Pt (1 at 2.72, 1 at 2.79 and 1 at 2.83 Å), 8 Pd at 2.73 to 2.82 Å and 1 Mo at 2.74 Å [cuboctahedron]", "Pd2": "7 Pd at 2.70 to 2.80 Å, 3 Pt (1 at 2.73, 1 at 2.75 and 1 at 2.78 Å) and 2 Mo at 2.74 and 2.77 Å [cuboctahedron]", "Pd3": "9 Pd at 2.76 to 2.80 Å and 3 Pt (1 at 2.77, 1 at 2.78 and 1 at 2.83 Å) [cuboctahedron]", "Pd4": "8 Pd at 2.72 to 2.80 Å, 2 Mo at 2.73 and 2.77 Å and 2 Pt at 2.74 and 2.81 Å [cuboctahedron]", "Pt": "1 Mo at 2.68 Å and 11 Pd at 2.72 to 2.83 Å [cuboctahedron]"}, "lowest_mixture_of_other_formulas": [{"formula": "MoPd6Pt2", "space_group": "C2/m", "share_of_atoms": 0.818, "formation_energy_eV_per_atom": -0.141, "structure_is_by_analogy": true}, {"formula": "Pd", "share_of_atoms": 0.182}], "energy_above_that_mixture_meV_per_atom": 25}, "notes_on_the_results": {"notes": ["No lower state came from starting with parallel or opposed spins."]}, "run_times": {"relaxation_and_ground_state": ["The learned potential PET-MAD, first guess at the structure, which DFT may not use (11 atoms): 17 s on 4 vCPUs (AMD EPYC).", "r²SCAN single point (11 atoms, 60 k-points, spin-polarised): 24 s on 4 vCPUs (AMD EPYC).", "r²SCAN single point, 21 runs: from 9 s (11 atoms, 216 k-points, light settings) to 72 s (22 atoms, 112 k-points, spin-polarised, light settings) on 16 vCPUs (AMD EPYC), summing to 7.7 min.", "r²SCAN relaxation (11 atoms, 240 k-points, 4 steps): 14 s on 16 vCPUs (AMD EPYC).", "r²SCAN single point with band energies (11 atoms, 288 k-points, bands at 694 k-points): 23 s on 16 vCPUs (AMD EPYC).", "r²SCAN single point with density of states (11 atoms, 120 k-points, 960-point k-mesh for the density of states): 21 s on 16 vCPUs (AMD EPYC).", "r²SCAN+SOC single point with density of states (11 atoms, 120 k-points, 960-point k-mesh for the density of states): 80 s on 16 vCPUs (AMD EPYC).", "Together these used 2.7 vCPU-hours."]}}